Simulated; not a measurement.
{"formula": "InSbSe4", "space_group": "P2/m", "property": "Seebeck coefficient against doping and temperature", "of": {"carriers": "electrons"}, "method": {"name": "Boltzmann equation at a constant relaxation time, on HSE06's bands with spin–orbit coupling, as our own script fitted them to its levels and r²SCAN's", "program": "The DFT code and BoltzTraP2 26.3.1", "known_error": "In our tests on five undoped semimetals at 300 K, it had the wrong sign in two, and missed the measured coefficients by 8 to 79 μV/K, while it gave another, Fe₂VAl, a false gap of about 1 eV. In later tests with the DFT code on ScAs and WSi₂, whose bands overlap by over 1 eV, it had the right signs, and missed their small coefficients by up to 7 μV/K. Our only test on a doped crystal whose bands overlap by over 0.1 eV in r²SCAN was Cu₃SbSe₄, which is really a semiconductor, and there it missed measured coefficients by up to 370 μV/K."}, "notes": ["BoltzTraP2 interpolated the bands from 527 k-points that symmetry leaves distinct, and misses further points near the edges by about 2 meV.", "The undoped values hang on the gap, and the coefficient above all on the assumption that electrons and holes have the same relaxation time.", "Each mass is that of one parabolic band with as many electrons and the same conductivity or Seebeck coefficient. Those are of the electrons alone, and count the undoped crystal's own among them.", "The values without an axis are for grains of all orientations side by side. In so low a symmetry the axes are the conductivity's principal ones, which are found anew at each doping and temperature.", "While one sign of carrier conducts, the coefficient depends on how the relaxation time changes with energy, and not on its length. The second set of values has scattering in proportion to the density of states, which in doped crystals missed measurements by more, nearly always falling short, and sometimes had the wrong sign.", "Doping only moves the Fermi level in the static crystal's bands, which is crude at 10²¹ per cm³. Phonon drag and polarons are left out, and whether the crystal can be so doped or so heated isn't calculated."], "caution": "Some of these results are doubtful; see the notes after them.", "values": {"net_doping_per_cm3": [1e+18, 1e+19, 1e+20, 1e+21], "seebeck_coefficient_microvolt_per_K": {"300 K": [-99, -212, -83, null], "600 K": [-31, -75, -130, null], "900 K": [-37, -50, -122, null]}, "seebeck_coefficient_with_scattering_by_density_of_states_microvolt_per_K": {"300 K": [-176, -170, -69, null], "600 K": [-134, -145, -110, null], "900 K": [-134, -135, -120, null]}, "seebeck_coefficient_by_axis_microvolt_per_K": {"best conducting": {"300 K": [137, -238, -85, null], "600 K": [121, -203, -138, null], "900 K": [-155, -160, -154, null]}, "second": {"300 K": [-283, -205, -89, null], "600 K": [-193, 70, -122, null], "900 K": [71, 55, -78, null]}, "third": {"300 K": [-207, -170, -73, null], "600 K": [-58, -91, -122, null], "900 K": [-17, -30, -108, null]}}, "conductivity_over_relaxation_time_1e18_per_ohm_m_s": {"300 K": [0.29, 0.74, 6.1, null], "600 K": [2.0, 2.1, 6.2, null], "900 K": [4.9, 5.0, 7.5, null]}, "conductivity_over_relaxation_time_by_axis_1e18_per_ohm_m_s": {"best conducting": {"300 K": [0.34, 1.0, 9.3, null], "600 K": [2.5, 2.5, 9.3, null], "900 K": [5.7, 6.0, 11, null]}, "second": {"300 K": [0.3, 0.66, 4.5, null], "600 K": [2.1, 2.3, 4.8, null], "900 K": [5.6, 5.5, 6.5, null]}, "third": {"300 K": [0.22, 0.53, 4.4, null], "600 K": [1.4, 1.5, 4.4, null], "900 K": [3.6, 3.7, 5.3, null]}}, "undoped_seebeck_coefficient_microvolt_per_K": {"300 K": -43, "600 K": -26, "900 K": -35}, "undoped_seebeck_coefficient_with_scattering_by_density_of_states_microvolt_per_K": {"300 K": -155, "600 K": -132, "900 K": -134}, "undoped_seebeck_coefficient_by_axis_microvolt_per_K": {"best conducting": {"300 K": 195, "600 K": 126, "900 K": -155}, "second": {"300 K": -263, "600 K": -190, "900 K": 72}, "third": {"300 K": -192, "600 K": -54, "900 K": -15}}, "undoped_conductivity_over_relaxation_time_1e18_per_ohm_m_s": {"300 K": 0.27, "600 K": 2.0, "900 K": 4.9}, "undoped_conductivity_over_relaxation_time_by_axis_1e18_per_ohm_m_s": {"best conducting": {"300 K": 0.35, "600 K": 2.5, "900 K": 5.6}, "second": {"300 K": 0.25, "600 K": 2.0, "900 K": 5.6}, "third": {"300 K": 0.19, "600 K": 1.4, "900 K": 3.6}}, "undoped_carriers_of_each_sign_per_cm3": {"300 K": 2.3e+18, "600 K": 1.9e+19, "900 K": 5.6e+19}, "fermi_level_above_the_conduction_band_bottom_eV": {"300 K": [-0.04, 0.0, 0.11, null], "600 K": [-0.02, -0.01, 0.1, null], "900 K": [0.01, 0.02, 0.09, null]}, "conductivity_mass_in_electron_masses": {"300 K": [0.4, 0.41, 0.46, null], "600 K": [0.45, 0.45, 0.47, null], "900 K": [0.48, 0.48, 0.49, null]}, "seebeck_mass_in_electron_masses": {"300 K": [0.6, 0.61, 0.63, null], "600 K": [0.61, 0.61, 0.6, null], "900 K": [0.59, 0.59, 0.59, null]}, "highest_power_factor_over_relaxation_time_1e10_W_per_m_K2_s": {"300 K": 4.8, "600 K": 11, "900 K": 21}, "doping_at_that_power_factor_per_cm3": {"300 K": 4e+19, "600 K": 1e+20, "900 K": 1e+21}, "seebeck_coefficient_at_that_power_factor_microvolt_per_K": {"300 K": -132, "600 K": -119, "900 K": -68}, "with_a_coefficient_of_at_least_100_microvolt_per_K": {"highest_power_factor_over_relaxation_time_1e10_W_per_m_K2_s": {"900 K": 18}, "doping_at_that_power_factor_per_cm3": {"900 K": 3e+20}, "seebeck_coefficient_at_that_power_factor_microvolt_per_K": {"900 K": -101}}, "gap_of_these_bands_eV": 0.11}, "structure": {"cell": {"a": 6.118, "b": 3.83, "c": 6.658, "beta": 90.67}, "sites": [["In", "1a", 0, 0, 0], ["Sb", "1f", 0, 0.5, 0.5], ["Se", "2m", 0.2609, 0, 0.6635], ["Se", "2n", 0.2572, 0.5, 0.1775]], "relaxed_in": "r²SCAN+rVV10", "starting_structure": "a calculated one from the Alexandria database"}, "ground_state": {"method": "r²SCAN+rVV10", "program": "dft", "energy_above_hull_meV_per_atom": 67, "magnetic_order": "none"}, "notes_on_the_results": {"notes": ["The bands are r²SCAN's, corrected by a fit to HSE06's own levels at 45 k-points. Near the edges the fit misses a point that is left out of it by about 6 meV, on average.", "The bands have a gap of 0.11 eV, against an overlap of 0.21 eV in r²SCAN with spin–orbit coupling. A narrow gap or an overlap can change much with the method, and these results with it.", "Within 0.3 eV of their bottom, the conduction bands have minima at a point near k = (0.37, 0.5, 0.47) (2 valleys). Here k is in the reciprocal axes of the conventional cell. Valleys with a barrier of under 15 meV between them count as one.", "If the real crystal has a gap, even HSE06 may leave it too narrow or closed, since the structure was relaxed without one, which can move the bonds that set it.", "The undoped crystal's own electrons and holes change the coefficient by 10 μV/K or more up to 10¹⁹ per cm³ at 300 K, up to 10¹⁹ at 600 K and up to 10²⁰ at 900 K, and the second set's often at heavier doping and lower temperature too. Those values hang on the gap, and on giving electrons and holes the same relaxation time.", "A null Seebeck coefficient at one doping is where the Fermi level would lie over 0.5 eV beyond the gap, which wasn't calculated.", "The highest power factor is sought among the dopings of 10¹⁷ to 10²¹ per cm³ that give the coefficient the carriers' own sign, and leave the Fermi level within 0.5 eV of the gap. At 900 K it is still rising at one of those limits. At 900 K its coefficient is under 100 μV/K in size, so the carriers' own conduction of heat would leave a poor thermoelectric."]}, "run_times": {"this_property": ["r²SCAN single point, 2 runs (6 atoms): 4 s (60 k-points) and 27 s (560 k-points) on 4 vCPUs.", "r²SCAN single point with band energies, 2 runs (6 atoms, 294 k-points): 8 s (bands at 384 k-points) and 17 s (bands at 1,289 k-points) on 16 vCPUs (AMD EPYC).", "r²SCAN single point with band energies (6 atoms, 294 k-points, bands at 25 k-points): 28 s on 4 vCPUs (Intel Xeon).", "r²SCAN+SOC single point with band energies, 8 runs (6 atoms, 320 k-points): from 15 s (bands at 50 k-points) to 30 s (bands at 130 k-points) on 16 vCPUs (AMD EPYC), summing to 3.0 min.", "Gaussian-process model of a hybrid's correction to the bands, 3 runs: 1 to 2 s each on 4 vCPUs (Intel Xeon), summing to 4 s.", "HSE06+SOC single point with band energies, 2 runs (6 atoms, 45 k-points, light settings): 58 s (bands at 18 k-points) and 65 s (bands at 12 k-points) on 16 vCPUs (AMD EPYC).", "BoltzTraP2, band interpolation and Boltzmann transport (6 atoms, 7 bands, 527 irreducible k-points): 6 s on 4 vCPUs (Intel Xeon).", "BoltzTraP2, band interpolation and search for valleys (6 atoms, 7 bands, 527 irreducible k-points): 4 s on 4 vCPUs (Intel Xeon).", "Together these used 92 vCPU-minutes."]}}